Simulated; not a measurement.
{"formula": "SrSc3(BO3)4", "space_group": "R32", "property": "plasma frequency and Fermi velocity", "method": {"name": "r²SCAN", "program": "The DFT code and BoltzTraP2 26.3.1", "known_error": "In our tests on 28 metals, its plasma frequencies missed the measured ones by 13% in the median and were mostly too high, most of all in the magnets Fe and FeSn, at 1.7 and 2.6 times the measured."}, "notes": ["BoltzTraP2 interpolated the bands from 280 irreducible k-points. The sums over the Fermi surface are at 300 K, without spin–orbit coupling. The plasma frequency is Drude's, unscreened. All electrons are taken to have one mean free path λ, which isn't calculated. Correlations that make electrons heavier are left out.", "These are the figures of the magnetic order that is given, and can change much with that order.", "The remaining notes are on the crystal's structure and ground state.", "Without a U, r²SCAN can turn an insulating oxide or halide with moments into a metal.", "r²SCAN can give a metal moments that are too large, or that the real one lacks, and can choose the wrong order."], "caution": "The crystal's structure or ground state is in some doubt; see the notes after the results.", "values": {"plasma_frequency_eV": 0.61, "rms_fermi_velocity_1e5_m_per_s": 0.7, "resistivity_times_mean_free_path_1e-16_ohm_m2": 99.8, "lowest_plasma_frequency_eV": 0.45, "highest_plasma_frequency_eV": 0.67, "resistivity_times_mean_free_path_along_best_axis_1e-16_ohm_m2": 85.9, "resistivity_times_mean_free_path_along_worst_axis_1e-16_ohm_m2": 147, "spin_polarisation_of_current_percent": -99}, "structure": {"cell": {"a": 9.84, "c": 8.083}, "sites": [["Sr", "3a", 0, 0, 0], ["Sc", "9d", 0.5512, 0, 0], ["B", "3b", 0, 0, 0.5], ["B", "9e", 0.4467, 0, 0.5], ["O", "9e", 0.5871, 0, 0.5], ["O", "9e", 0.8603, 0, 0.5], ["O", "18f", 0.023, 0.2179, 0.1884]], "relaxed_in": "r²SCAN", "starting_structure": "a calculated one from the Alexandria database"}, "ground_state": {"method": "r²SCAN", "program": "dft", "energy_above_hull_meV_per_atom": 40, "magnetic_order": "ferromagnetic", "kind_of_order_is_decided_in_this_method": false}, "notes_on_the_results": {"notes": ["The plasma frequency is 0.67 eV in the ab plane and 0.45 along c, with a root mean square of 0.61.", "The resistivity times λ is 85.9 × 10⁻¹⁶ Ω m² in the ab plane and 147 along c, with a harmonic mean of 99.8.", "The mean plasma frequency is 0.04 eV for the majority spin and 0.60 eV for the minority spin, which add in squares. In these sums the two spins have 0.00 and 0.33 states per eV and atom. With one relaxation time, the current's spin polarisation is 99%, in favour of the minority spin.", "The remaining notes are on the crystal's structure and ground state.", "The magnetic order is undecided, since no order with opposed spins was tried.", "The ground state's Fermi level lies about 0.3 eV below a gap of about 4.9 eV, with 1 hole between them for every 20 atoms. A functional without exact exchange, or a high symmetry, can spread out a carrier that the real crystal traps."]}, "run_times": {"this_property": ["r²SCAN single point with band energies, 5 runs (20 atoms, 448 k-points, spin-polarised): from 26 s (bands at 47 k-points) to 80 s (bands at 280 k-points) on 16 vCPUs (AMD EPYC), summing to 4.7 min.", "BoltzTraP2, band interpolation and Boltzmann transport, 3 runs (20 atoms, 9 bands): from 4 s (47 irreducible k-points) to 5 s (131 irreducible k-points) on 4 vCPUs, summing to 13 s.", "Together these used 76 vCPU-minutes."]}}